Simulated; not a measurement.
{"formula": "OsOF5", "space_group": "Pna2_1", "property": "a calculation that gave no result", "of": {"calculation": "magnetocrystalline anisotropy", "settings": {"functional": "r2SCAN", "self-consistent": true}}, "method": {"name": "magnetocrystalline anisotropy, for the crystal as relaxed in r²SCAN+rVV10", "program": "dft"}, "notes": ["The remaining notes are on the crystal's structure and ground state.", "Without a U, the gap in r²SCAN+rVV10 of a compound with moments on an open d shell can be several times too narrow.", "With spin–orbit coupling a gap in r²SCAN+rVV10 is usually too narrow, so it needn't be nearer the real one than the gap without.", "The magnetic orders were compared without spin–orbit coupling, which is strong on Os, and can change which is lowest.", "r²SCAN+rVV10 can choose the wrong magnetic order, or give one to a crystal that really has none."], "caution": "The crystal's structure or ground state is in some doubt; see the notes after the results.", "structure": {"cell": {"a": 9.044, "b": 4.834, "c": 8.332}, "sites": [["Os", "4a", 0.1305, 0.0751, 0], ["O", "4a", 0.2357, 0.9343, 0.1418], ["F", "4a", -0.0001, 0.7818, 0.9858], ["F", "4a", 0.0022, 0.2524, 0.139], ["F", "4a", 0.013, 0.2317, 0.838], ["F", "4a", 0.2377, 0.4009, 0.9847], ["F", "4a", 0.2385, 0.9317, 0.8303]], "relaxed_in": "r²SCAN+rVV10", "starting_structure": "a measured one from the Crystallography Open Database"}, "ground_state": {"method": "r²SCAN+rVV10", "program": "dft", "energy_above_hull_meV_per_atom": 0, "magnetic_order": "ferromagnetic", "kind_of_order_is_decided_in_this_method": false}, "notes_on_the_results": {"notes": ["The anisotropy is not settled, since in a self-consistent run the spins cant by 25°, so that the order is no longer collinear. The finest k-mesh has 45 points, with a smearing of 0.05 eV.", "The remaining notes are on the crystal's structure and ground state.", "Its volume ends 6% smaller than in the measured structure from which it began. The calculation leaves out thermal and zero-point expansion.", "The magnetic order is undecided, since the lowest states are too close to rank with confidence.", "The gap depends on the order: in r²SCAN+rVV10 and on the same k-points, another state, with opposed spins and no net moment, has a gap that is 0.06 eV wider."]}, "run_times": {"this_calculation": ["r²SCAN single point with force-theorem magnetic anisotropy, stopped by an error (28 atoms, 45 k-points, spin-polarised): 91 s on 16 vCPUs (Intel Xeon).", "r²SCAN single point (28 atoms, 45 k-points, spin-polarised): 27 s on 16 vCPUs (Intel Xeon).", "pymatgen, Ewald sums of magnetic dipoles: 1 s on 4 vCPUs (AMD EPYC).", "r²SCAN+SOC single point, 4 runs (28 atoms, 45 k-points): 95 s to 63 min each on 16 vCPUs, summing to 70 min.", "Together these used 19 vCPU-hours."]}}